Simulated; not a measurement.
{"material": "amorphous In₇₃Zn₂₇ oxide", "family": "amorphous oxide semiconductors", "design": {"base": "In", "second": "Zn", "second_percent": 27, "third": null, "third_percent": 0, "fourth": null, "fourth_percent": 0}, "nominal_atomic_percent": {"In": 30.87, "O": 57.72, "Zn": 11.42}, "method": "One cell of this glass, which learned potentials quenched from the melt and DFT then relaxed. One cell's values scatter about the glass's. Springs kept the hot anions from pairing. So fast a quench leaves more disorder than a real glass has, and the composition may really crystallise or unmix. VASP then calculated the cells in r²SCAN+rVV10 at one k-point, without spin. A learned potential proposes how the ions follow a strain or a field, and directions in which it slides are pinned. That can leave one cell's modulus a fifth too high. The moduli are Voigt's averages, an upper bound. Neighbours are counted within 1.32 times the cation's usual distance to its three nearest anions, and their means are over the cations. The mean bond length averages each kind of bond's median. The formation energy is from the elements' crystals and molecules, with no correction. The electrons' responses are plain r²SCAN's. The spectrum is of independent electrons on a finer mesh, with the empty bands raised by HSE06's shift. Tauc's line is fitted where α is 30,000 to 200,000 per cm, and no gap is given where it ends well below the cells' lowest transitions. The index is at 633 nm, from ε∞ in a finite field, with that spectrum's dispersion.", "check_against_measurements": {"summary": "Against measurements on dense films and bulk glasses of oxides and oxynitrides, this method's mean error, and its root-mean-square error in a change, were: density 1% low and 5% (45 cases); Young's modulus 18% low and 21% (29 cases); index 1% high and 3% (34 cases); dielectric constant κ 3% low and 37% (76 cases); Tauc gap 13% low and 23% (31 cases, and 1 with no value). Over amorphous materials of all sorts, they were 1% high and 2% for 50 bond lengths, and 1% high and 13% for 53 coordination numbers. No formation energy or thermal conductivity was compared.", "properties": {"density": {"bar": "met", "least_change_taken_as_resolved": "12%"}, "Young's modulus": {"bar": "missed, with an error in a change of 21% (23% among films), against a bar of 11% and 64% for predicting no change", "least_change_taken_as_resolved": "26%"}, "refractive index": {"bar": "missed, with an error in a change of 4.1% among films, against a bar of 3.5% and 19% for predicting no change", "least_change_taken_as_resolved": "7%"}, "dielectric constant κ": {"bar": "missed, with an error in a change of 37% (45% among films), against a bar of 15% and 90% for predicting no change", "least_change_taken_as_resolved": "57%"}, "mean bond length": {"bar": "missed, with an error in a change of 2.7% among films, against a bar of 2% and 22% for predicting no change", "least_change_taken_as_resolved": "4%"}, "mean coordination number": {"bar": "missed, with an error in a change of 13% (15% among films), against a bar of 10% and 69% for predicting no change", "least_change_taken_as_resolved": "17%"}}}, "atoms_in_the_cell": {"In": 30, "O": 56, "Zn": 11}, "density_g_per_cm3": 6.758, "youngs_modulus_gpa": 95.6, "mean_coordination": 5.244, "mean_bond_length_angstrom": 2.118, "formation_energy_ev_per_atom": -1.719, "bulk_modulus_gpa": 103.965, "shear_modulus_gpa": 35.493, "failures": [], "structure_from_the_learned_potential": {"cubic_cell_side_angstrom": 10.791, "positions_angstrom": {"In": [[1.301, 2.902, 9.612], [0.532, 5.263, 1.075], [2.394, 10.665, 10.317], [9.747, 8.674, 5.951], [8.479, 5.58, 6.303], [2.693, 8.968, 7.032], [5.896, 3.166, 1.419], [4.342, 10.695, 4.471], [1.304, 4.514, 6.646], [2.545, 6.903, 4.07], [10.353, 1.379, 1.436], [6.074, 5.398, 9.006], [7.845, 8.169, 8.498], [5.066, 8.336, 10.234], [3.584, 3.335, 4.16], [7.97, 0.934, 4.079], [3.138, 1.386, 6.908], [0.448, 3.596, 3.883], [2.949, 6.109, 9.19], [5.469, 10.65, 1.635], [6.601, 0.189, 7.491], [9.897, 8.755, 0.498], [8.473, 3.851, 2.804], [9.29, 2.488, 7.032], [0.608, 0.427, 4.632], [1.89, 9.104, 2.213], [6.181, 5.643, 3.927], [8.328, 3.143, 9.753], [10.774, 10.611, 8.364], [6.079, 3.139, 6.318]], "O": [[4.54, 1.904, 5.356], [9.058, 7.07, 4.919], [10.53, 0.898, 6.585], [6.952, 5.155, 1.981], [6.289, 3.679, 10.199], [5.062, 9.916, 6.349], [2.037, 4.905, 4.687], [4.502, 6.262, 10.636], [6.465, 9.705, 9.265], [8.869, 7.813, 2.079], [10.169, 6.609, 10.728], [3.561, 8.094, 8.762], [6.452, 6.719, 7.105], [3.131, 1.901, 10.506], [1.959, 6.573, 1.955], [3.391, 7.383, 5.891], [9.72, 2.087, 3.538], [7.077, 6.923, 9.977], [10.195, 4.083, 5.878], [1.05, 0.253, 2.556], [7.525, 4.069, 7.693], [4.31, 4.936, 8.063], [10.164, 3.532, 8.754], [9.363, 10.097, 4.345], [9.283, 6.91, 7.656], [0.839, 8.185, 3.883], [9.102, 3.088, 0.866], [1.787, 2.289, 4.753], [5.141, 1.748, 7.881], [1.037, 3.08, 1.785], [7.613, 4.42, 4.804], [7.544, 1.617, 6.035], [6.172, 1.254, 0.302], [1.13, 9.138, 0.3], [3.583, 8.985, 3.399], [2.118, 2.974, 7.7], [0.546, 8.965, 7.176], [3.865, 9.716, 0.583], [6.452, 10.362, 3.52], [2.298, 10.755, 8.271], [2.468, 10.589, 5.568], [6.189, 8.546, 1.281], [6.486, 7.701, 4.188], [9.329, 9.429, 9.389], [8.215, 1.286, 8.727], [3.991, 3.744, 2.103], [8.929, 10.64, 1.108], [0.464, 1.029, 10.146], [4.375, 6.277, 3.108], [1.34, 6.123, 7.868], [4.921, 4.58, 5.296], [1.888, 4.727, 10.395], [7.834, 9.349, 6.736], [4.062, 1.068, 2.68], [10.178, 5.122, 2.864], [6.916, 2.447, 3.032]], "Zn": [[2.748, 2.111, 1.684], [7.833, 0.074, 10.306], [10.586, 6.4, 8.922], [4.571, 6.097, 6.558], [5.116, 8.041, 2.781], [4.951, 2.07, 9.736], [6.183, 8.373, 5.97], [10.17, 7.022, 3.37], [7.445, 6.863, 1.09], [7.919, 8.868, 3.423], [3.615, 5.602, 1.427]]}}, "structure_relaxed_by_dft": {"cubic_cell_side_angstrom": 10.753, "positions_angstrom": {"In": [[1.354, 2.936, 9.623], [0.501, 5.241, 1.094], [2.383, 10.621, 10.268], [9.751, 8.628, 5.915], [8.434, 5.587, 6.253], [2.674, 8.966, 7.009], [5.851, 3.14, 1.422], [4.352, 10.641, 4.455], [1.384, 4.547, 6.605], [2.541, 6.897, 4.047], [10.316, 1.368, 1.422], [6.001, 5.389, 8.989], [7.857, 8.125, 8.46], [5.06, 8.335, 10.189], [3.589, 3.306, 4.117], [7.959, 0.913, 4.073], [3.126, 1.398, 6.872], [0.449, 3.584, 3.888], [2.886, 6.163, 9.163], [5.488, 10.612, 1.624], [6.608, 0.19, 7.457], [9.866, 8.657, 0.454], [8.434, 3.824, 2.808], [9.264, 2.549, 7.011], [0.616, 0.416, 4.612], [1.891, 9.075, 2.194], [6.131, 5.614, 3.905], [8.274, 3.151, 9.741], [10.699, 10.634, 8.333], [6.065, 3.127, 6.291]], "O": [[4.543, 1.89, 5.33], [8.971, 7.081, 4.862], [10.519, 0.981, 6.563], [6.918, 5.115, 1.973], [6.239, 3.676, 10.165], [5.046, 9.875, 6.344], [2.043, 4.895, 4.631], [4.483, 6.279, 10.58], [6.462, 9.684, 9.22], [8.852, 7.768, 2.06], [10.051, 6.49, 10.686], [3.522, 8.132, 8.753], [6.42, 6.681, 7.076], [3.135, 1.887, 10.488], [1.904, 6.602, 1.946], [3.305, 7.333, 5.906], [9.699, 2.075, 3.534], [7.066, 6.889, 9.928], [10.188, 4.12, 5.873], [1.127, 0.303, 2.51], [7.519, 4.047, 7.67], [4.23, 4.937, 8.043], [10.139, 3.728, 8.825], [9.379, 10.079, 4.332], [9.274, 6.845, 7.631], [0.827, 8.202, 3.913], [9.054, 3.069, 0.881], [1.802, 2.275, 4.742], [5.152, 1.75, 7.849], [1.019, 3.084, 1.773], [7.572, 4.388, 4.79], [7.532, 1.612, 6.02], [6.189, 1.248, 0.287], [1.119, 9.099, 0.285], [3.577, 8.935, 3.39], [2.073, 2.958, 7.679], [0.544, 9.01, 7.138], [3.848, 9.689, 0.6], [6.446, 10.303, 3.525], [2.288, 0.001, 8.236], [2.472, 10.551, 5.529], [6.201, 8.532, 1.256], [6.422, 7.657, 4.165], [9.289, 9.417, 9.356], [8.294, 1.305, 8.698], [3.948, 3.713, 2.071], [8.926, 10.574, 1.125], [0.461, 1.075, 10.112], [4.332, 6.233, 3.057], [1.262, 6.079, 7.901], [4.887, 4.56, 5.283], [1.957, 4.75, 10.44], [7.835, 9.313, 6.701], [4.093, 1.072, 2.677], [10.125, 5.102, 2.888], [6.887, 2.41, 3.024]], "Zn": [[2.693, 2.026, 1.712], [7.843, 0.064, 10.274], [10.352, 5.876, 8.894], [4.543, 6.083, 6.526], [5.092, 7.988, 2.714], [4.935, 2.063, 9.699], [6.174, 8.346, 5.943], [10.158, 7.003, 3.355], [7.455, 6.793, 1.066], [7.896, 8.796, 3.412], [3.543, 5.554, 1.368]]}}, "run_times": ["melt and quench on the learned potential PET-MAD-S 1.6, 6 runs (97 to 99 atoms): 2,099 to 8,971 s each on 16 vCPUs (AMD EPYC, Intel Xeon).", "r²SCAN+rVV10 relaxation in VASP, 6 runs (97 to 99 atoms): 726 to 2,970 s each on 16 vCPUs (AMD EPYC).", "r²SCAN response to a field in VASP, 4 runs (97 atoms): 1,786 to 3,542 s each on 16 vCPUs (AMD EPYC).", "r²SCAN+rVV10 force constants in VASP, 4 runs (97 atoms): 1,324 to 1,796 s each on 16 vCPUs (AMD EPYC, Intel Xeon).", "r²SCAN+rVV10 elastic constants in VASP, 6 runs (97 to 99 atoms): 2,169 to 3,162 s each on 16 vCPUs (AMD EPYC, Intel Xeon).", "HSE06 levels in VASP, 4 runs (97 atoms): 224 to 611 s each on 16 vCPUs (AMD EPYC, Intel Xeon).", "r²SCAN optical spectrum in VASP, 4 runs (97 atoms): 1,102 to 2,479 s each on 16 vCPUs (AMD EPYC, Intel Xeon)."]}